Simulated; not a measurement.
{"formula": "LiTlMgF6", "space_group": "P4_2nm", "property": "spin–orbit splittings at the band edges", "method": {"name": "r²SCAN with spin–orbit coupling", "program": "dft", "known_error": "In our tests on 11 semiconductors with no atom heavier than tellurium, r²SCAN's split-off energies were typically 5% under the measured ones (in Carrier and Wei, arXiv:cond-mat/0403409), while its gaps are usually too narrow, and its spin splittings have had only one test against measurement (Sakano et al., arXiv:1205.3005)."}, "notes": ["The bands, and so the gap, were made self-consistent with spin–orbit coupling, with no atom moved.", "The remaining notes are on the crystal's structure and ground state.", "The gap of a halide in r²SCAN is typically 25 to 35% too narrow, by our tests."], "values": {"r²SCAN_gap_without_the_coupling_eV": 4.09, "r²SCAN_gap_with_the_coupling_eV": 4.06, "valence_top_at": "R", "conduction_bottom_at": "Γ", "valence_spin_splitting_meV": 0, "valence_spin_splitting_coefficient_α_eV_Å": "under 0.05", "conduction_spin_splitting_meV": 0, "conduction_spin_splitting_coefficient_α_eV_Å": "under 0.05"}, "structure": {"cell": {"a": 4.806, "c": 9.547}, "sites": [["Li", "2a", 0, 0, 0], ["Tl", "2a", 0, 0, 0.3331], ["Mg", "2a", 0, 0, 0.6675], ["F", "4c", 0.1827, 0.1827, 0.8296], ["F", "4c", 0.1985, 0.1985, 0.5126], ["F", "4c", 0.207, 0.207, 0.16]], "relaxed_in": "r²SCAN", "starting_structure": "a calculated one from the Alexandria database"}, "ground_state": {"method": "r²SCAN", "program": "dft", "energy_above_hull_meV_per_atom": 31, "magnetic_order": "none"}, "notes_on_the_results": {"notes": ["Without the coupling, neither edge is a threefold level that lies clear of the other bands, so no split-off energy is given.", "Spins at the valence edge: the band's two branches lie within 1 meV of each other. Near R they have no splitting that is linear in k, or one with a coefficient under 0.05 eV Å. The fit gives about 0.035, which is too small to be resolved here.", "Spins at the conduction edge: the band's two branches lie within 1 meV of each other. Near Γ they have no splitting that is linear in k, or one with a coefficient under 0.05 eV Å."]}, "run_times": {"this_property": ["r²SCAN+SOC single point with band energies (18 atoms, 75 k-points, with a search for the band edges over many further k-points): 47 s on 16 vCPUs (Intel Xeon)."]}}